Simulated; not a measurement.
{"formula": "NiAl5", "space_group": "P4/mmm", "property": "plasma frequency and Fermi velocity", "method": {"name": "r²SCAN", "program": "The DFT code and BoltzTraP2 26.3.1", "known_error": "In our tests on 28 metals, its plasma frequencies missed the measured ones by 13% in the median and were mostly too high, most of all in the magnets Fe and FeSn, at 1.7 and 2.6 times the measured."}, "notes": ["BoltzTraP2 interpolated the bands from 1377 irreducible k-points. The sums over the Fermi surface are at 300 K, without spin–orbit coupling. The plasma frequency is Drude's, unscreened. All electrons are taken to have one mean free path λ, which isn't calculated. Correlations that make electrons heavier are left out."], "structure": {"cell": {"a": 2.787, "c": 11.246}, "sites": [["Ni", "1a", 0, 0, 0], ["Al", "1d", 0.5, 0.5, 0.5], ["Al", "2g", 0, 0, 0.3175], ["Al", "2h", 0.5, 0.5, 0.1343]], "relaxed_in": "r²SCAN", "starting_structure": "a calculated one from the Alexandria database"}, "values": {"plasma_frequency_eV": 7.39, "rms_fermi_velocity_1e5_m_per_s": 9.42, "resistivity_times_mean_free_path_1e-16_ohm_m2": 9.04, "lowest_plasma_frequency_eV": 5.76, "highest_plasma_frequency_eV": 8.08, "resistivity_times_mean_free_path_along_best_axis_1e-16_ohm_m2": 7.87, "resistivity_times_mean_free_path_along_worst_axis_1e-16_ohm_m2": 12.9}, "ground_state": {"method": "r²SCAN", "program": "dft", "energy_above_hull_meV_per_atom": 65, "magnetic_order": "none"}, "notes_on_the_results": {"notes": ["The plasma frequency is 8.08 eV in the ab plane and 5.76 along c, with a root mean square of 7.39. On their own k-mesh, these sums have 0.34 states per eV and atom at the Fermi level.", "The resistivity times λ is 7.87 × 10⁻¹⁶ Ω m² in the ab plane and 12.9 along c, with a harmonic mean of 9.04.", "The remaining notes are on the crystal's structure and ground state.", "Another structure of this formula, one built by analogy with a form of NiGa₅, in space group I4/mcm, lies 39 meV per atom below the crystal."]}, "run_times": {"this_property": ["r²SCAN single point with band energies, 5 runs (6 atoms, 484 k-points): from 10 s (bands at 98 k-points) to 18 s (bands at 320 k-points) on 4 vCPUs (Intel Xeon), summing to 69 s.", "r²SCAN single point with band energies, 2 runs (6 atoms, 484 k-points): 5 s (bands at 546 k-points) and 6 s (bands at 1,377 k-points) on 16 vCPUs.", "BoltzTraP2, band interpolation and Boltzmann transport, 4 runs (6 atoms): from 9 s (6 bands, 98 irreducible k-points) to 18 s (7 bands, 1,377 irreducible k-points) on 4 vCPUs (AMD EPYC), summing to 46 s.", "Together these used 11 vCPU-minutes."]}}